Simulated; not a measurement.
{"formula": "CuUO4", "space_group": "P2_1/c", "property": "magnetic ground state among collinear orders", "method": {"name": "r²SCAN+U (U = 3 eV on Cu)", "program": "dft", "known_error": "It can choose the wrong order, or give one to a crystal that really has none, and on three antiferromagnets of divalent Cu in our tests, r²SCAN with a U made the strongest coupling 1.3 to 1.9 times the measured one."}, "notes": ["The moments are spins alone, and a site's is that within a sphere whose radius is about 0.4 of its atom's shortest bond.", "A label such as O1 counts that element's sites, in the structure's order.", "The values with spin–orbit coupling rest on a further run, with no atom moved and the spins started along c. All the others leave it out.", "In our tests on ten oxides and oxychlorides of divalent Cu, the gap in r²SCAN with a U missed measured ones by 0.4 eV on average, and was from 1.0 too narrow to 0.4 too wide.", "With spin–orbit coupling a gap in r²SCAN+U is usually too narrow, so it needn't be nearer the real one than the gap without."], "caution": "Some of these results are doubtful; see the notes after them.", "values": {"magnetic_order": "antiferromagnetic", "kind_of_order_is_decided_in_this_method": true, "net_moment_μB_per_formula_unit": 0.0, "site_moments_μB": {"Cu": [0.69, -0.69], "U": [0.03, -0.03], "O1": [0.04, -0.04], "O2": [0.06, -0.06]}, "with_spin_orbit": {"sizes_of_spin_moments_μB": {"Cu": 0.69}}, "without_it_on_the_same_k_points": {"sizes_of_spin_moments_μB": {"Cu": 0.69}}, "list_of_orders": [{"order": "the ground state's order (spins opposed in half of the Cu–Cu pairs at 3.99 Å, all at 4.97 Å, all at 5.47 Å and all at 6.23 Å)", "energy_meV_per_magnetic_atom": -4.2}, {"order": "spins opposed in half of the Cu–Cu pairs at 3.99 Å, all at 4.97 Å, all at 5.47 Å and none at 6.23 Å", "energy_meV_per_magnetic_atom": -3.9}, {"order": "spins opposed in none of the Cu–Cu pairs at 3.99 Å, none at 4.97 Å, all at 5.47 Å and none at 6.23 Å", "energy_meV_per_magnetic_atom": -2.1}, {"order": "spins opposed in all of the Cu–Cu pairs at 3.99 Å, none at 4.97 Å, none at 5.47 Å and none at 6.23 Å", "energy_meV_per_magnetic_atom": -2.1}, {"order": "parallel spins", "energy_meV_per_magnetic_atom": 0}]}, "structure": {"cell": {"a": 5.473, "b": 4.975, "c": 6.228, "beta": 111.77}, "sites": [["Cu", "2a", 0, 0, 0], ["U", "2d", 0.5, 0, 0.5], ["O", "4e", 0.1861, 0.2039, 0.42], ["O", "4e", 0.3317, 0.6815, 0.6597]], "relaxed_in": "r²SCAN+U (U = 3 eV on Cu)", "starting_structure": "a calculated one from the Materials Project"}, "ground_state": {"method": "r²SCAN+U", "program": "dft", "energy_above_hull_meV_per_atom": 6}, "notes_on_the_results": {"notes": ["By their coarse meshes of k-points, the list's energies can be several meV off.", "Spins are opposed in half of the Cu–Cu pairs at 3.99 Å and in all at 4.97 Å. The spins form alternating (1 1 −1) layers, 3.5 Å apart.", "This is the lowest state found from 11 collinear starts. The list's distances and energies, per Cu, are from rougher runs with fewer k-points, on the structure relaxed from parallel spins. With the full k-points, and relaxed only where that promised a gain, this state lies 4.2 meV per Cu below parallel spins. Relaxing this order promised next to no gain, so its structure is the one to which the parallel start relaxed. The list leaves out further states, from −0.7 up.", "The electrons with a U may settle in several states, and this is the lowest that a search found in this cell."]}}